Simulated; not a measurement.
{"formula": "Mn2NbGa", "space_group": "P4/mmm", "property": "Bader charges", "method": {"name": "r²SCAN, with Bader's analysis of the density", "program": "our DFT code", "known_error": "In our tests on over 100 crystals, our DFT code's and VASP's mean charges of an element differed by 0.01 e in the median, and by about 0.3 e at most, in perchlorates, where our DFT code's match a calculation with all the electrons."}, "notes": ["A Bader charge is not an oxidation state: in a salt it's usually smaller, and in an alloy it also counts how the atoms share the space.", "Our own script averages the atoms' charges, and gives any maximum of the density on a bond between two like atoms of a non-metal or metalloid to those atoms.", "Electrons between the atoms, as in an electride, count as an atom's unless the density has a maximum there.", "The remaining notes are on the crystal's structure and ground state.", "r²SCAN can give a metal moments that are too large, or that the real one lacks, and can choose the wrong order.", "r²SCAN's large moments on Mn made several metals' volumes over 5% too large in our tests."], "caution": "The crystal's structure or ground state is in some doubt; see the notes after the results.", "values": {"mean_charges_e": {"Mn": 0.0, "Nb": 0.53, "Ga": -0.53}, "mean_basin_volumes_Å3": {"Mn": 13.5, "Nb": 15.9, "Ga": 16.4}}, "structure": {"cell": {"a": 4.224, "c": 3.324}, "sites": [["Mn", "2e", 0, 0.5, 0.5], ["Nb", "1a", 0, 0, 0], ["Ga", "1c", 0.5, 0.5, 0]], "relaxed_in": "r²SCAN", "starting_structure": "a calculated one from the Alexandria database"}, "ground_state": {"method": "r²SCAN", "program": "our DFT code", "energy_above_hull_meV_per_atom": 111, "magnetic_order": "ferrimagnetic"}, "notes_on_the_results": {"notes": ["The remaining notes are on the crystal's structure and ground state.", "Another structure of this formula, one from the Materials Project in space group Fm-3m, lies 60 meV per atom below the crystal."]}, "run_times": {"this_property": ["Our DFT code, r²SCAN single point with Bader charges (4 atoms, 3,872 k-points, spin-polarised): 72 s on 4 vCPUs (AMD EPYC)."]}}